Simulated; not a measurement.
{"formula": "CaCoF5", "space_group": "C2/m", "property": "band gap", "method": {"name": "HSE06, without phonons or spin–orbit coupling", "program": "dft", "known_error": "In our tests on 44 magnetic insulators of 3d metals, HSE06 missed the measured gap, mostly an edge of absorption, by 0.7 eV on average, and was usually too wide."}, "notes": ["Whether the gap is direct is judged in the zone of the magnetic cell, which is twice as large as the crystal's primitive cell and folds its bands.", "Excitations within a partly filled d shell can absorb light far below this gap.", "The remaining notes are on the crystal's structure and ground state.", "r²SCAN+U can choose the wrong magnetic order, or give one to a crystal that really has none."], "structure": {"cell": {"a": 10.341, "b": 3.854, "c": 6.508, "beta": 128.37}, "sites": [["Ca", "2a", 0, 0, 0], ["Co", "2d", 0, 0.5, 0.5], ["F", "2c", 0, 0, 0.5], ["F", "4i", 0.2735, 0, 0.289], ["F", "4i", 0.4896, 0, 0.1899]], "relaxed_in": "r²SCAN+U (U = 2.3 eV on Co)", "starting_structure": "a calculated one from the Open Quantum Materials Database"}, "values": {"band_gap_eV": 4.51, "gap_type": "indirect", "least_direct_gap_eV": 4.56, "sizes_of_the_largest_moments_within_atomic_spheres_μB": {"Co": 3.17, "F": 0.14}}, "ground_state": {"method": "r²SCAN+U", "program": "dft", "energy_above_hull_meV_per_atom": 23, "band_gap_eV": 2.86, "magnetic_order": "antiferromagnetic"}, "notes_on_the_results": {"notes": ["The remaining notes are on the crystal's structure and ground state.", "The crystal's relaxation began in space group P-1 with 7 atoms in the primitive cell, and ended within 0.03 Å of the higher symmetry of space group C2/m.", "The crystal lies 23 meV per atom above another structure of this formula, one from OQMD in space group C2/c."]}, "run_times": {"this_property": ["HSE06 single point with band energies (14 atoms, 45 k-points, bands at 10 k-points, spin-polarised): 34 s on 16 vCPUs (AMD EPYC)."]}}